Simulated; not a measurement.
{"formula": "BaYAgO3", "space_group": "P2_1/m", "property": "Bader charges", "method": {"name": "r²SCAN, with Bader's analysis of the density", "program": "our DFT code", "known_error": "In our tests on over 100 crystals, our DFT code's and VASP's mean charges of an element differed by 0.01 e in the median, and by about 0.3 e at most, in perchlorates, where our DFT code's match a calculation with all the electrons."}, "notes": ["Sites are numbered by element in the order of the structure's list, and are given only where an element's atoms differ by 0.05 e or more.", "A Bader charge is not an oxidation state: in a salt it's usually smaller, and in an alloy it also counts how the atoms share the space.", "Our own script averages the atoms' charges, and gives any maximum of the density on a bond between two like atoms of a non-metal or metalloid to those atoms.", "The remaining notes are on the crystal's structure and ground state.", "r²SCAN puts Cu's and Ag's filled d levels too high, so such a compound's gap is typically 0.8 to 1.5 eV too narrow, and can close."], "values": {"mean_charges_e": {"Ag": 0.42, "Ba": 1.51, "Y": 2.2, "O": -1.38}, "charges_of_unlike_sites_e": {"O1": -1.33, "O2": -1.32, "O3": -1.49}, "mean_basin_volumes_Å3": {"Ag": 26.1, "Ba": 25.6, "Y": 12.9, "O": 15.6}}, "structure": {"cell": {"a": 6.893, "b": 3.608, "c": 9.23, "beta": 104.18}, "sites": [["Ag", "2e", 0.1848, 0.25, 0.0023], ["Ba", "2e", 0.4601, 0.25, 0.6918], ["Y", "2e", 0.0376, 0.25, 0.3439], ["O", "2e", 0.131, 0.25, 0.7741], ["O", "2e", 0.2825, 0.25, 0.2306], ["O", "2e", 0.8083, 0.25, 0.4976]], "relaxed_in": "r²SCAN", "starting_structure": "a calculated one from the Alexandria database"}, "ground_state": {"method": "r²SCAN", "program": "our DFT code", "energy_above_hull_meV_per_atom": 62, "magnetic_order": "none"}, "run_times": {"this_property": ["Our DFT code, r²SCAN single point with Bader charges (12 atoms, 168 k-points): 25 s on 4 vCPUs (AMD EPYC)."]}}